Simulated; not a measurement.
{"formula": "LiInMo3O8", "space_group": "P3m1", "property": "dielectric response", "method": {"name": "r²SCAN+U (U = 2.7 eV on Mo) perturbation theory, at 0 K", "program": "our DFT code", "known_error": "In our tests against measurements, in r²SCAN without a U, electronic permittivities over 5, in transition metals' compounds, were typically 16% too high (12 crystals), and static ones under 20 in those compounds were 13% off (10, mostly measured at room temperature)."}, "notes": ["The indices and the reflectance, at normal incidence, hold well below the gap and above the vibrations, and the polarisability is by Clausius and Mossotti's relation. A single permittivity is a mean over directions, and the single index and the reflectance follow from the mean electronic permittivity. The principal indices are listed lowest first, and the birefringence is their spread.", "Tensors have x along a and y in the plane of a and b, and a Born tensor is that of the atom at its site's listed position, with a row for each direction of the field. An element's sites are numbered in the structure's order.", "The listed frequencies are harmonic, at Γ and transverse, with each degenerate set given once. Stability away from Γ wasn't calculated.", "The static permittivity is for a cell that keeps its shape, so it leaves out any part from a piezoelectric strain.", "The remaining notes are on the crystal's structure and ground state.", "In r²SCAN+U, our DFT code puts Mo₂O₃, of which our lists have no measured sample, 0.2 eV per Mo below a mixture of Mo and MoO₂, with the metal at its fitted energy. VASP, whose U acts on other orbitals, puts it 0.1 eV above. So the energy of a reaction in which trivalent Mo changes its valence is unsure by a few tenths of an eV per Mo, which can bear on the energy above the hull.", "A U works against bonds between atoms of Mo or W, and favours moments in their place. There are such bonds in this crystal, whose energy above the hull may therefore be much too high, unless the competing phases have them too.", "In our tests on oxides, the gap in r²SCAN with a U missed measured ones by 0.5 eV on average, and was about as often too wide as too narrow."], "caution": "Some of these results are doubtful; see the notes after them.", "structure": {"cell": {"a": 5.746, "c": 5.012}, "sites": [["Li", "1a", 0, 0, 0], ["In", "1b", "1/3", "2/3", 0.0326], ["Mo", "3d", 0.8131, 0.1869, 0.5546], ["O", "1a", 0, 0, 0.3607], ["O", "1c", "2/3", "1/3", 0.8363], ["O", "3d", 0.1585, 0.8415, 0.7795], ["O", "3d", 0.5004, 0.4996, 0.3175]], "relaxed_in": "r²SCAN+U (U = 2.7 eV on Mo)", "starting_structure": "a calculated one from the Materials Project"}, "values": {"static_permittivity": 13.4, "electronic_permittivity": 6.25, "ionic_permittivity": 7.19, "refractive_index": 2.5, "principal_refractive_indices": [2.07, 2.688, 2.688], "birefringence": 0.619, "reflectance_below_the_gap": 0.184, "electronic_polarisability_Å3_per_formula_unit": 21.8, "static_permittivity_tensor": [[15.9, 0, 0], [0, 15.9, 0], [0, 0, 8.48]], "electronic_permittivity_tensor": [[7.23, 0, 0], [0, 7.23, 0], [0, 0, 4.28]], "born_charges_e": [{"site": "Li", "mean": 1.06, "tensor": [[0.88, 0, 0], [0, 0.88, 0], [0, 0, 1.42]]}, {"site": "In", "mean": 4.17, "tensor": [[3.8, 0, 0], [0, 3.8, 0], [0, 0, 4.91]]}, {"site": "Mo", "mean": 3.58, "tensor": [[4.57, -0.55, 1.21], [-0.55, 3.93, -0.7], [1.08, -0.62, 2.25]]}, {"site": "O1", "mean": -2.8, "tensor": [[-3.59, 0, 0], [0, -3.59, 0], [0, 0, -1.23]]}, {"site": "O2", "mean": -0.49, "tensor": [[-0.16, 0, 0], [0, -0.16, 0], [0, 0, -1.15]]}, {"site": "O3", "mean": -2.62, "tensor": [[-2.38, -1.09, -0.27], [-1.09, -3.64, 0.16], [-0.39, 0.22, -1.83]]}, {"site": "O4", "mean": -1.61, "tensor": [[-1.83, 0.49, -0.93], [0.49, -1.27, 0.54], [-0.65, 0.38, -1.74]]}], "infrared_active_frequencies_cm-1": [159, 196, 212, 274, 281, 358, 372, 422, 436, 456, 457, 469, 485, 513, 523, 557, 621, 708, 724, 744, 791], "permittivity_that_each_adds": [0.04, 0.81, 0.81, 1.3, 0.01, 0.6, 0.06, 0.34, 0.01, 0.95, 0.1, 0.92, 0.01, 0.06, 0.34, 0.17, 0.17, 0.03, 0.3, 0.04, 0.12], "other_optical_frequencies_cm-1": [155, 393, 404], "highest_polar_longitudinal_frequency_cm-1": 843}, "ground_state": {"method": "r²SCAN+U", "program": "our DFT code", "energy_above_hull_meV_per_atom": 72, "magnetic_order": "none"}, "notes_on_the_results": {"notes": ["The k-mesh may be coarse for the vibrations. It wasn't refined further, since a small error in their forces would change the static permittivity by under 4%.", "Of the 7.19 that the ions add to the mean permittivity, 1.30 comes from the vibration at 274 cm⁻¹ (kinetic energy 58% O, 25% Mo and 16% Li), 0.95 from that at 456 cm⁻¹ (83% O and 10% Mo) and 0.92 from that at 469 cm⁻¹ (81% O and 17% Li). The lowest vibration that adds 0.1 or more is at 196 cm⁻¹ (76% In, 12% O and 11% Mo), and adds 0.81. The polar vibrations' mean frequency, weighted by what each adds and taken over inverse squares, is 306 cm⁻¹.", "The lowest optical vibration's kinetic energy is 92% Mo, and the highest one's 91% O."]}, "run_times": {"this_property": ["Our DFT code, r²SCAN+U DFPT Γ-point phonons, permittivity and Born charges with their ground state (13 atoms, 150 k-points, further k-points of its own for the field's response): 46 s on 16 vCPUs (Intel Xeon)."]}}